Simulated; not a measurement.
{"formula": "Fe2Co", "space_group": "P-3m1", "property": "relaxed structure and formation energy", "method": {"name": "r²SCAN", "program": "dft", "known_error": "On magnetic metals in our tests, it missed measured formation enthalpies by 0.08 eV per atom and volumes by 2% on average. Its competing phases and elements may have used one too. Put on one zero, their energies agreed within 0.13 meV per atom in nine of ten, but about one magnetic run in fifty ended in another state."}, "notes": ["A learned potential took the relaxation's first steps, and DFT finished it. No distortion of lower symmetry was looked for, except any that an order of spins or orbitals brings, so the crystal may be unstable against one.", "The hull is built from a list of measured and predicted phases of these elements, in the same method. Most of those were relaxed by a learned potential and then loosely by DFT, which in a few left the potential's cell as it was.", "In our tests the cohesive energies of 22 transition metals missed by 0.4 eV per atom on average, and a compound carries its elements' errors in proportion.", "The states at the Fermi level are averaged over about 0.1 eV.", "A label such as Fe1 counts that element's sites, in the structure's order.", "The formation energy is relative to ferromagnetic bcc Fe and ferromagnetic fcc Co (lower in r²SCAN than its usual form).", "r²SCAN puts the magnetic metals Cr, Fe and Co too low in energy beside many of their compounds, so one that has been made can seem unstable, most of all where that element is among its competing phases. In our tests, the formation energies of CoSb, Co₂P, Zr₂Co, HfCo₂, FeGe, FeSi and Cr₃Si lay about 0.1 to 0.2 eV per atom above measured ones, but those of Pt's alloys with Cr or Fe (CrPt₃, FePt, FePt₃ and Fe₃Pt) lay about as far below.", "r²SCAN can give a metal moments that are too large, or that the real one lacks, and can choose the wrong order."], "values": {"formation_energy_eV_per_atom": -0.159, "energy_above_hull_meV_per_atom": 6, "cohesive_energy_eV_per_atom": 4.84, "band_gap_eV": 0.0, "states_at_fermi_level_per_eV_per_atom": 0.39, "unenhanced_sommerfeld_coefficient_mJ_per_K2_per_mol_of_atoms": 0.92, "density_g_per_cm3": 8.27, "volume_Å3_per_atom": 11.42, "magnetic_order": "ferromagnetic", "kind_of_order_is_decided_in_this_method": true, "net_moment_μB_per_formula_unit": 7.21, "dimensions_of_bonding": 3, "is_polar": false, "nearest_neighbours_Å": {"Fe–Co": 2.45, "Fe–Fe": 2.46}, "neighbours": {"Fe1": "8 Fe at 2.46 Å and 6 Co at 2.84 Å", "Fe2": "6 Co at 2.46 Å and 8 Fe (2 at 2.46 and 6 at 2.83 Å)", "Fe3": "5 Co (3 at 2.45 and 2 at 2.46 Å) and 9 Fe (3 at 2.46, 3 at 2.83 and 3 at 2.84 Å)", "Co": "11 Fe (3 at 2.45, 5 at 2.46 and 3 at 2.84 Å) and 3 Co at 2.84 Å"}, "lowest_mixture_of_other_formulas": [{"formula": "Fe5Co3", "space_group": "Im-3m", "share_of_atoms": 0.533, "formation_energy_eV_per_atom": -0.182, "structure_is_from": "the Materials Project"}, {"formula": "Fe5Co2", "space_group": "R-3m", "share_of_atoms": 0.467, "formation_energy_eV_per_atom": -0.146, "structure_is_from": "Alexandria"}], "energy_above_that_mixture_meV_per_atom": 6}, "structure": {"cell": {"a": 4.01, "c": 4.918}, "sites": [["Fe", "1a", 0, 0, 0], ["Fe", "1b", 0, 0, 0.5], ["Fe", "2d", "1/3", "2/3", 0.1673], ["Co", "2d", "1/3", "2/3", 0.667]], "relaxed_in": "r²SCAN", "before_relaxation": {"source": "a calculated one from the Alexandria database", "space_group": "P-3m1", "cell": {"a": 4.024, "c": 4.937}, "sites": [["Fe", "1a", 0, 0, 0], ["Fe", "1b", 0, 0, 0.5], ["Fe", "2d", "1/3", "2/3", 0.1668], ["Co", "2d", "1/3", "2/3", 0.666]]}}, "notes_on_the_results": {"notes": ["Another structure of this formula, one from Alexandria in space group Cmmm, lies 4 meV per atom below the crystal, which counts as a tie, and has nearly the same volume."]}, "run_times": {"relaxation_and_ground_state": ["The learned potential PET-OMat, first guess at the structure, which DFT may not use (6 atoms): 10 s on 4 vCPUs (Intel Xeon).", "r²SCAN single point, 11 runs (6 atoms): from 7 s (144 k-points, spin-polarised) to 35 s (800 k-points, spin-polarised, light settings) on 4 vCPUs (AMD EPYC), summing to 3.5 min.", "r²SCAN single point, 9 runs (spin-polarised): from 11 s (12 atoms, 400 k-points, light settings) to 40 s (24 atoms, 330 k-points) on 16 vCPUs (AMD EPYC), summing to 2.7 min.", "r²SCAN relaxation, 7 runs (spin-polarised): from 9 s (6 atoms, 486 k-points, 6 steps) to 48 s (24 atoms, 144 k-points, 7 steps) on 16 vCPUs (AMD EPYC), summing to 2.6 min.", "r²SCAN single point, 3 runs (6 atoms, 800 k-points, spin-polarised, light settings): 3.2 to 4.1 min each on 4 vCPUs (AMD EPYC), summing to 11 min.", "r²SCAN single point (12 atoms, 400 k-points, spin-polarised, light settings): 3.4 min on 32 vCPUs (AMD EPYC).", "r²SCAN single point with band energies (6 atoms, 1,152 k-points, bands at 376 k-points, spin-polarised): 18 s on 16 vCPUs (AMD EPYC).", "Together these used 4.3 vCPU-hours."]}}